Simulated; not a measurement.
{"formula": "V2NiPd9", "space_group": "P4/mmm", "property": "electric field gradients and quadrupole couplings", "method": {"name": "r²SCAN", "program": "our DFT code", "known_error": "In our tests on 74 crystals, none a known magnet or with a U, 83 quadrupole couplings lay typically 10% from the measured ones, but small ones can be far off, and in four salts with nearly degenerate d orbitals Fe's Mössbauer splittings were mostly 1.6 to 3 times too large."}, "notes": ["The gradients are for atoms at rest. Vzz is the tensor's principal value of largest size. A coupling is the size of eQVzz/h, for the isotope's tabulated quadrupole moment Q (Stone, IAEA, INDC(NDS)-0833, 2021). A site's number counts its element's sites in the structure's order.", "The gradient at Ni is less sure than the known error says. In our repeats of gradients over 0.3 × 10²¹ V/m² that passed our other checks, our DFT code's and VASP's sizes differed by over a quarter at 17 of 48 sites of Ni and 12 of 44 of Ir, against 4% of all others.", "The gradients are those of the magnetic state, whose order, uneven filling of the orbitals or slight distortion can give a site a gradient or an asymmetry that the structure's symmetry forbids. Where it makes a site's atoms differ, the largest is given. An NQR line leaves out the hyperfine field of that order, which would split it.", "The remaining notes are on the crystal's structure and ground state.", "r²SCAN can give a metal moments that are too large, or that the real one lacks, and can choose the wrong order."], "caution": "Some of these results are doubtful; see the notes after them.", "structure": {"cell": {"a": 3.854, "c": 11.639}, "sites": [["V", "2g", 0, 0, 0.3266], ["Ni", "1a", 0, 0, 0], ["Pd", "1c", 0.5, 0.5, 0], ["Pd", "2e", 0, 0.5, 0.5], ["Pd", "2h", 0.5, 0.5, 0.3344], ["Pd", "4i", 0, 0.5, 0.168]], "relaxed_in": "r²SCAN", "starting_structure": "a calculated one from the Alexandria database"}, "values": {"sites": {"V": {"Vzz_1e21_V_per_m2": -0.85, "asymmetry": 0.0, "Vzz_axis": "along c", "isotope": "51V", "quadrupole_coupling_size_MHz": 1.07, "highest_NQR_line_MHz": 0.229}, "Ni": {"Vzz_1e21_V_per_m2": -4.0, "asymmetry": 0.0, "isotope": "61Ni", "quadrupole_coupling_size_MHz": 15.7, "highest_NQR_line_MHz": 7.84}, "Pd1": {"Vzz_1e21_V_per_m2": -3.01, "asymmetry": 0.0, "isotope": "105Pd", "quadrupole_coupling_size_MHz": 48.1, "highest_NQR_line_MHz": 14.4}, "Pd2": {"Vzz_1e21_V_per_m2": -5.51, "asymmetry": 0.2, "isotope": "105Pd", "quadrupole_coupling_size_MHz": 87.9, "highest_NQR_line_MHz": 26.2}, "Pd3": {"Vzz_1e21_V_per_m2": -6.84, "asymmetry": 0.0, "isotope": "105Pd", "quadrupole_coupling_size_MHz": 109, "highest_NQR_line_MHz": 32.8}, "Pd4": {"Vzz_1e21_V_per_m2": -4.73, "asymmetry": 0.16, "isotope": "105Pd", "quadrupole_coupling_size_MHz": 75.6, "highest_NQR_line_MHz": 22.6}}}, "ground_state": {"method": "r²SCAN", "program": "our DFT code", "energy_above_hull_meV_per_atom": 31, "magnetic_order": "antiferromagnetic"}, "notes_on_the_results": {"notes": ["At V, a coarser mesh of k-points changes the gradient by 11%.", "The gradient at Pd1, Pd2, Pd3 and Pd4 is what is left of large parts that cancel. In our repeats of gradients over 0.3 × 10²¹ V/m² that passed our other checks, our DFT code's and VASP's sizes differed by over a quarter at 3 of 36 sites of Pd and 12 of 55 of Pt.", "At Ni, Pd1, Pd2, Pd3 and Pd4, a coarser mesh of k-points may change the gradient by up to a quarter, or by 0.04 × 10²¹ V/m² where it is small."]}, "run_times": {"this_property": ["Our DFT code, r²SCAN single point with electric field gradients (24 atoms, 576 k-points, spin-polarised): 2.0 min on 32 vCPUs (Intel Xeon).", "Our DFT code, r²SCAN single point with electric field gradients, 2 runs (24 atoms, 243 k-points, spin-polarised): 1.8 to 3.1 min each on 16 vCPUs (Intel Xeon).", "Our DFT code, r²SCAN single point (24 atoms, 243 k-points, spin-polarised): 67 s on 16 vCPUs (AMD EPYC).", "Together these used 2.7 vCPU-hours."]}}